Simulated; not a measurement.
{"formula": "Ti3Hg", "space_group": "Pm-3n", "property": "magnetic ground state among collinear orders", "method": {"name": "r²SCAN", "program": "dft", "known_error": "On metals with no moment on V to Ni or in an f shell in our tests, it told rightly whether a magnet has a net moment or is an antiferromagnet in 4 of 7, gave moments to 7 of 18 that have no magnetic order, and made weak magnets' moments several times too large. Its competing phases and elements may have used one too. Put on one zero, their energies agreed within 0.13 meV per atom in nine of ten, but about one magnetic run in fifty ended in another state."}, "notes": ["The moments are spins alone, and a site's is that within a sphere whose radius is about 0.4 of its atom's shortest bond.", "The values with spin–orbit coupling rest on a further run, with no atom moved and the spins started along c. All the others leave it out."], "caution": "Some of these results are doubtful; see the notes after them.", "values": {"magnetic_order": "antiferromagnetic", "kind_of_order_is_decided_in_this_method": true, "net_moment_μB_per_formula_unit": 0.0, "site_moments_μB": {"Ti": [0.38, -0.38, 0.0]}, "with_spin_orbit": {"sizes_of_spin_moments_μB": {"Ti": {"from": 0.0, "to": 0.36}}}, "without_it_on_the_same_k_points": {"sizes_of_spin_moments_μB": {"Ti": {"from": 0.0, "to": 0.37}}}, "list_of_orders": [{"order": "the ground state's order (spins opposed in half of the Ti–Ti pairs at 2.58 Å and all at 3.17 Å)", "energy_meV_per_magnetic_atom": -4.2}, {"order": "spins opposed in half of the Ti–Ti pairs at 2.58 Å and none at 3.17 Å", "energy_meV_per_magnetic_atom": -1.2}, {"order": "no moments", "energy_meV_per_magnetic_atom": 0}]}, "structure": {"cell": {"a": 5.175}, "sites": [["Ti", "6c", 0.25, 0, 0.5], ["Hg", "2a", 0, 0, 0]], "relaxed_in": "r²SCAN", "starting_structure": "a measured one from the Crystallography Open Database"}, "ground_state": {"method": "r²SCAN", "program": "dft", "energy_above_hull_meV_per_atom": 0}, "notes_on_the_results": {"notes": ["By their coarse meshes of k-points, the list's energies can be several meV off.", "Spins are opposed in half of the Ti–Ti pairs at 2.59 Å and in all at 3.17 Å. DFT often gives a metal weak moments that the real one lacks, so this one's may not be real.", "This is the lowest state found from 11 collinear starts. The list's distances and energies, per magnetic atom, are from rougher runs with fewer k-points, on the structure relaxed from parallel spins. With the two compared states relaxed and with the full k-points, this state lies 5.2 meV per magnetic atom below the state without moments. The atoms that count as magnetic here are 2/3 of the Ti."]}}